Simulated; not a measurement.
{"formula": "Ag2TeSeS2", "space_group": "Cc", "property": "surface energy and band edges", "of": {"face": "(0 2 1)", "terminations": ["Ag, with S at 0.38 Å beneath it as cut", "Ag, with 2 S at 0.79 Å beneath it as cut"]}, "method": {"name": "r²SCAN+rVV10 on a slab", "program": "dft"}, "notes": ["The cut breaks 6.4 Ag–S (2.49 to 2.75 Å) and 3.2 Ag–Se (2.66 to 2.78 Å) bonds per nm², for the two new faces together.", "The slab's two sides differ, so its energy and stress are their means, and any pair of numbers is in the order of the terminations.", "The slab is bare and stoichiometric. A learned potential (PET-OMat) chose its cut.", "The values leave out spin–orbit coupling.", "The remaining notes are on the crystal's structure and ground state.", "r²SCAN+rVV10 puts Cu's and Ag's filled d levels too high, so such a compound's gap is typically 0.6 to 1.1 eV too narrow, and can close."], "caution": "Some of these results are doubtful; see the notes after them.", "structure": {"cell": {"a": 6.914, "b": 11.698, "c": 7.615, "beta": 113.77}, "sites": [["Ag", "4a", 0, 0.0663, 0], ["Ag", "4a", 0.0066, 0.2803, 0.4953], ["Te", "4a", 0.0223, 0.4003, 0.9991], ["Se", "4a", 0.2694, 0.116, 0.6681], ["S", "4a", 0.2272, 0.2358, 0.1386], ["S", "4a", 0.2601, 0.4576, 0.698]], "relaxed_in": "r²SCAN+rVV10", "starting_structure": "a calculated one from the Open Quantum Materials Database", "slab": {"atoms": 60, "thickness_A": 22.4, "surface_cell": {"a": 6.91, "b": 9.11, "gamma": 87.6}}}, "values": {"mean_surface_energy_J_per_m2": null, "ionisation_energy_eV": null, "electron_affinity_eV": null}, "ground_state": {"method": "r²SCAN+rVV10", "program": "dft", "energy_above_hull_meV_per_atom": 4, "magnetic_order": "none"}, "notes_on_the_results": {"notes": ["As cut, the slab has an electric field inside, from a polar cut or from charge that passes between its sides, and it wasn't relaxed. Another termination of this face needn't have one. Such a field tilts a slab's levels, and makes its energy depend on its thickness. So its figures are unreliable, and none is given as a value."], "on_the_method": {"known_error": "None applies, since it gives no value."}}, "run_times": {"this_property": ["The learned potential PET-OMat, first guess at the structure, which DFT may not use (12 atoms): 11 s on 4 vCPUs (Intel Xeon).", "The learned potential PET-OMat, screening and relaxations of candidate slabs, 5 runs (at most 128 atoms): from 63 s (1 face) to 6.3 min (15 faces) on 16 vCPUs (AMD EPYC), summing to 13 min.", "r²SCAN+rVV10 single point, 27 runs: from 13 s (36 atoms, 9 k-points, cell with vacuum) to 7.7 min (120 atoms, 24 k-points, cell with vacuum) on 16 vCPUs (AMD EPYC), summing to 39 min.", "r²SCAN+rVV10 single point, 9 runs: from 16 s (12 atoms, 36 k-points) to 41 s (24 atoms, 9 k-points, cell with vacuum) on 4 vCPUs, summing to 4.3 min.", "r²SCAN+rVV10 relaxation in a fixed cell, 6 runs (cell with vacuum): from 30 s (36 atoms, 9 k-points, 7 steps) to 3.0 min (72 atoms, 6 k-points, 7 steps) on 16 vCPUs (AMD EPYC), summing to 6.1 min.", "r²SCAN+rVV10 single point with band energies, 3 runs (cell with vacuum): from 39 s (36 atoms, 9 k-points, bands at 20 k-points) to 2.8 min (72 atoms, 6 k-points, bands at 17 k-points) on 16 vCPUs (AMD EPYC), summing to 4.4 min.", "r²SCAN+rVV10 single point with band energies, 2 runs (12 atoms, bands at 1 k-point): 12 s (3×3×3 k-mesh) and 21 s (63 k-points) on 4 vCPUs (Intel Xeon).", "HSE06 single point with band energies (12 atoms, 63 k-points, bands at 4 k-points): 42 s on 16 vCPUs (AMD EPYC).", "HSE06 single point, 3 runs (cell with vacuum): from 37 s (24 atoms, 4 k-points) to 81 s (48 atoms, 2 k-points) on 16 vCPUs (AMD EPYC), summing to 2.6 min.", "Together these used 18 vCPU-hours.", "These runs were for 10 cuts of its faces together."]}}